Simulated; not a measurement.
{"formula": "Y(CO3)2", "space_group": "I-42d", "property": "vacancy", "of": {"defect": "O vacancy", "charge": 0}, "method": {"name": "r²SCAN supercell, relaxed in a fixed cell", "program": "dft", "known_error": "In 25 pure metals the vacancy's energy was 0.3 eV from the measured one on average and up to 1.1 eV off, and O's in twelve oxides 0.8 eV and up to 1.9; no alloy or metallic compound was checked, and of magnetic compounds only two oxides, whose O vacancies were 0.3 and 0.9 eV too high."}, "notes": ["An element's sites are numbered in the order in which the structure lists them.", "The remaining notes are on the crystal's structure and ground state.", "r²SCAN can give a metal moments that are too large, or that the real one lacks, and can choose the wrong order."], "caution": "The crystal's structure or ground state is in some doubt; see the notes after the results.", "structure": {"cell": {"a": 7.811, "c": 6.809}, "sites": [["Y", "4a", 0, 0, 0], ["C", "8d", 0.3127, 0.25, 0.125], ["O", "8d", 0.1482, 0.25, 0.125], ["O", "16e", 0.1058, 0.1436, 0.7291]], "relaxed_in": "r²SCAN", "starting_structure": "a calculated one from the Alexandria database"}, "values": {"formation_energy_with_its_atom_put_in_its_element_eV": null, "element_as": null, "change_of_net_moment_muB": null}, "ground_state": {"method": "r²SCAN", "program": "dft", "energy_above_hull_meV_per_atom": 128, "magnetic_order": "ferromagnetic", "kind_of_order_is_decided_in_this_method": false}, "notes_on_the_results": {"notes": ["Its energy isn't settled. Of the 30 atoms over 5.0 Å away, it moves 2 by more than the 0.5 Å that is allowed. The largest such move is O's 0.72 Å, so the supercell may be too small for it, or the crystal unstable. The crystal itself has a lower form, into which the defect lets it relax. With the atom put back, the supercell of 72 atoms relaxes to 10 meV per atom under the crystal, or 0.75 eV in all. There O has moved furthest, by 0.70 Å, and to within 0.1 Å the space group is P1. In a supercell of 72 atoms that repeats every 10.4 Å, the calculation gave −0.94 eV for the vacancy on O1, against O₂ molecules. The vacancy is set against the supercell relaxed without it, which lies 0.75 eV under the undistorted crystal. The cell's net moment changed by −2.01 μB. A lone vacancy's energy in this crystal may be very different, so nothing here counts as a value. A learned potential (PET-OMat) gave DFT its first guess.", "The remaining notes are on the crystal's structure and ground state.", "The magnetic order is undecided, since a rougher run with opposed spins, which are slight within the atomic spheres, ended near or below parallel spins and wasn't followed up.", "The crystal's carriers and moments are those of holes in its anions' p bands. A functional without exact exchange spreads such holes too far, and so can a hybrid on the same symmetric structure. A real crystal would probably trap them, on single anions or in bonds between two, and not be a magnetic metal."]}, "run_times": {"this_property": ["The learned potential PET-OMat, relaxations of a supercell with a vacancy (71 atoms, 2 defect positions): 6.6 min on 16 vCPUs (AMD EPYC).", "r²SCAN relaxation in a fixed cell, 7 runs (3×3×3 k-mesh, spin-polarised): from 3.4 min (71 atoms, 20 steps) to 6.6 min (71 atoms, 16 steps) on 16 vCPUs, summing to 31 min.", "r²SCAN single point, 9 runs (spin-polarised): from 23 s (18 atoms, 768 k-points) to 21 min (71 atoms, 192 k-points) on 16 vCPUs, summing to 44 min.", "r²SCAN single point (18 atoms, 108 k-points, spin-polarised): 19 s on 4 vCPUs (Intel Xeon).", "Together these used 22 vCPU-hours.", "Its runs, timed or not, include those on the perfect crystal, but not any shared ones behind its element's energy."]}}